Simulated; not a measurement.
{"formula": "Ti5Ga2P2", "space_group": "Cmce", "property": "orbital make-up of the electronic states", "method": {"name": "r²SCAN, with Löwdin's projections of the states", "program": "our DFT code", "known_error": "In our tests on 61 crystals, our DFT code and VASP agreed within 0.05 eV on a centre and 1 point on a share nine times in ten, but another choice of orbitals often changes a share by 10 to 60% of itself, and typically moves a centre by 0.1 eV, or by 0.3 for an early metal's d and 0.7 for a metal's p."}, "notes": ["Our DFT code projects the states on free atoms' orbitals, made orthogonal by Löwdin's method, and our own script averages over energy, so counts and shares are approximate.", "A shell's centre is the mean energy of the middle 80% of its filled states, over all its element's atoms, and its marks are the means around their 10% and 90% points. Its count includes its share of the bonds, so a formally empty shell has one too.", "Energies are from the Fermi level, and states are counted down to −17 eV. A shell may have gaps between its marks, so its centre is a mean and needn't be a level. Weight in a distant band can pull a mark far out, and the centre too.", "Densities of states are of both spins, and are converged to about 5%, except beside narrow peaks and in dips. Those at the Fermi level are averaged over about 0.1 eV, so beside a steep edge they take in its tail.", "The rest of the states lies in shells that aren't named, such as most elements' outer s, or in no orbital, as between the atoms. Most metals' empty p shells aren't projected on, so their neighbours' counts and shares take in part of that weight."], "structure": {"cell": {"a": 12.77, "b": 6.658, "c": 6.54}, "sites": [["Ti", "4a", 0, 0, 0], ["Ti", "16g", 0.124, 0.1679, 0.3337], ["Ga", "8d", 0.2131, 0, 0], ["P", "8f", 0, 0.1324, 0.6342]], "relaxed_in": "r²SCAN", "starting_structure": "a calculated one from the Alexandria database"}, "values": {"filled_shells": {"Ti 3d": {"electrons_per_atom": 3.0, "centre_eV": -1.8, "lower_mark_eV": -5.6, "upper_mark_eV": -0.2}, "Ga 4s": {"electrons_per_atom": 1.3, "centre_eV": -6.48, "lower_mark_eV": -8.0, "upper_mark_eV": -4.1}, "Ga 4p": {"electrons_per_atom": 2.5, "centre_eV": -2.21, "lower_mark_eV": -5.7, "upper_mark_eV": -0.8}, "P 3p": {"electrons_per_atom": 3.7, "centre_eV": -4.58, "lower_mark_eV": -6.8, "upper_mark_eV": -2.4}}, "states_at_the_fermi_level_per_eV_per_atom": 0.81, "mean_states_per_eV_per_atom_in_ranges_from_the_fermi_level": {"−1.5 to 0 eV": 0.73, "−0.3 to 0 eV": 0.82, "0 to 0.3 eV": 0.64, "0 to 1.5 eV": 0.72}, "shares_at_the_fermi_level_percent": {"Ti 3d": 83, "Ga 4p": 7, "P 3p": 2, "Ga 4s": 1, "the rest": 6}, "states_at_the_fermi_level_per_eV_per_atom_of_its_element": {"Ti 3d": 1.21, "Ga 4s": 0.027, "Ga 4p": 0.26, "P 3p": 0.091}}, "ground_state": {"method": "r²SCAN", "program": "our DFT code", "energy_above_hull_meV_per_atom": 88, "magnetic_order": "none"}, "notes_on_the_results": {"notes": ["Within 1.5 eV of the Fermi level the density of states, per eV and atom and averaged over about 0.1 eV, is highest (1.11) at +1.25 eV. Within 1.5 eV of the Fermi level it is lowest (0.27) at +0.45 eV."]}, "run_times": {"this_property": ["Our DFT code, r²SCAN single point with density of states (18 atoms, 6×6×6 k-mesh, 1,210-point k-mesh for the density of states): 87 s on 16 vCPUs (Intel Xeon)."]}}